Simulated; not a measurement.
{"formula": "LaYAgAu", "space_group": "Amm2", "property": "relaxed structure and formation energy", "method": {"name": "r²SCAN", "program": "our DFT code", "known_error": "On alloys and other crystals with few anions or none in our tests, it missed measured formation enthalpies by 0.05 eV per atom and volumes by 1.5% on average. Its competing phases and elements may have used any of our builds. Put on one zero, their energies agreed within 0.13 meV per atom in nine of ten, but about one magnetic run in fifty ended in another state."}, "notes": ["A learned potential took the relaxation's first steps, and DFT finished it. No distortion of lower symmetry was looked for, except any that an order of spins or orbitals brings, so the crystal may be unstable against one.", "The values with spin–orbit coupling rest on a further run, with no atom moved. All the others leave it out. In our tests on six compounds, our DFT code and VASP differed by 0.01 eV per atom on average in the coupling's effect on the formation energy.", "The hull is built from a list of measured and predicted phases of these elements, in the same method. Most of those were relaxed by a learned potential and then loosely by DFT, which in a few left the potential's cell as it was.", "In our tests the cohesive energies of 22 transition metals missed by 0.4 eV per atom on average, and a compound carries its elements' errors in proportion.", "The states at the Fermi level are averaged over about 0.1 eV.", "The formation energy is relative to double hcp La, hcp Y (ferromagnetic in r²SCAN, unlike the real metal; the moments lower that metal by about 40 meV per Y atom), fcc Ag and fcc Au.", "Our list of phases has no other structure of this formula, so none was compared."], "values": {"formation_energy_eV_per_atom": -0.582, "energy_above_hull_meV_per_atom": 31, "cohesive_energy_eV_per_atom": 4.17, "band_gap_eV": 0.0, "states_at_fermi_level_per_eV_per_atom": 0.7, "unenhanced_sommerfeld_coefficient_mJ_per_K2_per_mol_of_atoms": 1.65, "density_g_per_cm3": 8.46, "volume_Å3_per_atom": 26.14, "magnetic_order": "none", "formation_energy_with_spin_orbit_eV_per_atom": -0.601, "band_gap_with_spin_orbit_eV": 0.0, "states_at_fermi_level_with_spin_orbit_per_eV_per_atom": 0.71, "dimensions_of_bonding": 3, "is_polar": true, "nearest_neighbours_Å": {"Ag–Au": 3.03, "La–Au": 3.12, "Y–Au": 3.13}, "neighbours": {"La": "3 Au (1 at 3.12 and 2 at 3.19 Å), 4 Ag at 3.14 Å and 2 La at 3.88 Å", "Y": "4 Au at 3.13 Å and 3 Ag (2 at 3.13 and 1 at 3.20 Å)", "Ag": "2 Au at 3.03 Å, 3 Y (2 at 3.13 and 1 at 3.20 Å) and 4 La at 3.14 Å", "Au": "2 Ag at 3.03 Å, 3 La (1 at 3.12 and 2 at 3.19 Å) and 4 Y at 3.13 Å"}, "shortest_distances_of_other_pairs_Å": {"Y–Y": 3.88, "Ag–Ag": 3.88, "Au–Au": 3.88, "La–Y": 3.92}, "lowest_mixture_of_other_formulas": [{"formula": "La4Ag3Au", "space_group": "Pm", "share_of_atoms": 0.5, "formation_energy_eV_per_atom": -0.427, "structure_is_from": "OQMD"}, {"formula": "YAu", "space_group": "Cmcm", "share_of_atoms": 0.375, "formation_energy_eV_per_atom": -0.957, "structure_is_from": "the Materials Project"}, {"formula": "YAg", "space_group": "Pm-3m", "share_of_atoms": 0.125, "formation_energy_eV_per_atom": -0.323, "structure_is_from": "the Materials Project"}], "energy_above_that_mixture_meV_per_atom": 31}, "structure": {"cell": {"a": 4.764, "b": 3.88, "c": 11.313}, "sites": [["La", "2a", 0, 0, 0], ["Y", "2b", 0.5, 0, 0.2756], ["Ag", "2b", 0.5, 0, 0.5587], ["Au", "2a", 0, 0, 0.7244]], "relaxed_in": "r²SCAN", "before_relaxation": {"source": "a calculated one from the Alexandria database", "space_group": "Amm2", "cell": {"a": 4.834, "b": 3.865, "c": 11.319}, "sites": [["La", "2a", 0, 0, 0], ["Y", "2b", 0.5, 0, 0.2783], ["Ag", "2b", 0.5, 0, 0.5597], ["Au", "2a", 0, 0, 0.7254]]}}, "notes_on_the_results": {"notes": ["No lower state came from starting with parallel or opposed spins."]}, "run_times": {"relaxation_and_ground_state": ["The learned potential PET-MAD, first guess at the structure, which DFT may not use (4 atoms): 10 s on 4 vCPUs (AMD EPYC).", "Our DFT code, r²SCAN single point, 8 runs: from 10 s (4 atoms, 320 k-points, light settings) to 34 s (8 atoms, 160 k-points, spin-polarised, light settings) on 4 vCPUs (AMD EPYC), summing to 2.6 min.", "Our DFT code, r²SCAN single point, 2 runs (8 atoms, 192 k-points, spin-polarised, light settings): 15 to 17 s each on 16 vCPUs (AMD EPYC).", "Our DFT code, r²SCAN relaxation (4 atoms, 420 k-points, 5 steps): 25 s on 4 vCPUs (AMD EPYC).", "Our DFT code, r²SCAN relaxation (4 atoms, 1,920 k-points, 5 steps): 28 s on 16 vCPUs (AMD EPYC).", "Our DFT code, r²SCAN single point with band energies (4 atoms, 420 k-points, bands at 318 k-points): 22 s on 4 vCPUs (AMD EPYC).", "Our DFT code, r²SCAN single point with density of states (4 atoms, 1,296 k-points): 32 s on 4 vCPUs (AMD EPYC).", "Our DFT code, r²SCAN+SOC single point with density of states (4 atoms, 1,296 k-points): 35 s on 16 vCPUs (AMD EPYC).", "Together these used 42 vCPU-minutes."]}}